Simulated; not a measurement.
{"material": "amorphous SiO₂/largely crystalline HfO₂ with an oxide layer of 75% Ce and 25% Lu", "family": "dipole layers between amorphous silica and largely crystalline hafnia", "design": {"dopant": "Lu", "codopant": "Ce", "share": 75}, "added_cations_1e14_per_cm2": {"Ce": 5.44, "Lu": 1.81}, "method": "Learned potentials made this structure. NEP89 quenched the two films, and PET-MAD relaxed them, and then, with every mass set to 25 u, melted the middle of the stack at 5000 K, held it at 3200 K for 4.5 ps, cooled it to 1400 K in 9 ps and then to 100 K, and relaxed it. r²SCAN at 500 eV (PAW, Γ point, dipole correction) then relaxed it for up to 12 steps, towards 0.12 eV/Å. Atoms tagged 0 stayed where the potentials put them, and those tagged 2 moved as one body. The undoped stacks' and crystalline oxides' values were calculated beforehand in the DFT code, with the same PAW files. A threshold shift is the vacuum step of a blank, which is the same stack with a layer of HfO₂, less this stack's.", "check_against_measurements": "This method missed its check: for six elements, differences between mean shifts were 0.32 V off, where 0.25 was allowed and predicting no change gives 0.44. That supports a large change's direction, and not its size. The other quantities are unchecked. No measured shift was compared for Ce. No measured shift was compared for Lu.", "limits": "There is no silicon channel, gate metal or fixed charge, and the layer was put at the interface by hand. The potentials have no explicit long-range electrostatics. PET-MAD's energies favour large dipoles more than r²SCAN's do, so it probably exaggerates differences between layers. The slab's free faces can set its gap. The melt's height is fixed by an assumed volume for each oxide, which the added thickness mostly repeats.", "note": "This is one small glass. Its step scatters from glass to glass by 0.6 to 1.2 V, depending on the layer, so only the mean of many is a prediction. A state's shares are as the DFT code divides it among the atoms, and another division would give other shares.", "zero_of_the_shifts": "The blank only adds HfO₂ to HfO₂, which should shift nothing, yet its vacuum step lies 0.26 ± 0.05 V from that of the stack with no layer, for an unknown cause. So the zero of these shifts is unsure by about that much, and those from the blank were mostly more negative than the measured ones.", "threshold_shift_of_all_cells_V": {"mean": -0.427, "standard_error": 0.062, "cells": 127, "mean_from_the_stack_with_no_layer": -0.159}, "r2SCAN": {"vacuum_step_hafnia_less_silica_eV": -1.0, "slab_gap_eV": 1.343, "highest_filled_state_shares": {"Si": 0.0, "O": 0.95, "Hf": 0.04, "Lu": 0.0, "Ce": 0.01}, "lowest_empty_state_shares": {"Si": 0.0, "O": 0.04, "Hf": 0.0, "Lu": 0.0, "Ce": 0.96}, "threshold_shift_V": -0.405, "largest_force_left_eV_per_angstrom": 1.069, "dopants": {"Ce": {"effective_coordination_number": 4.83, "oxygen_bond_angstrom": 2.233, "share_of_its_oxygens_on_Si": 0.26, "share_of_its_oxygens_on_Hf": 0.48}, "Lu": {"effective_coordination_number": 5.01, "oxygen_bond_angstrom": 2.169, "share_of_its_oxygens_on_Si": 0.33, "share_of_its_oxygens_on_Hf": 0.22}}, "Si_O_Si_bridges": 44, "oxygens_on_one_Si": 8, "O_O_bonds": 0}, "structure_from_the_learned_potentials": {"cell_angstrom": [10.5, 10.5, 29.0], "elements": "Si O Si O O Si Si O Si O O O O Si O Si O O O O Si O Si O O Si Si Si O O O O Si O O Si O O O Si O O O Si O Si O O O O O O O Si Si O O O O O O O Si Si Si O Si O O Si O O O Hf O O O Hf Hf O Hf O O O O O O O O O O Hf O O O Hf O O O Hf O O O O O Hf O O O Hf O Hf O Hf Hf O Hf O O O O O Hf Hf O Hf Hf O O O Hf O Hf Hf O O Hf O O O Hf O Hf Hf Lu Lu O O O Ce O O Ce O O O O O Ce O O O Ce Ce O Ce O", "tags": "00001100011011111111101000011110101011010100110101001100111000000000110012211121221212212221111111212211222122122122121112221111221221122122211111111111111111111111111", "positions_angstrom": [[4.75, 7.036, 8.434], [2.42, 5.132, 5.688], [0.911, 1.338, 5.953], [9.968, 1.146, 5.184], [5.891, 6.706, 15.286], [7.337, 5.641, 9.122], [4.015, 5.354, 6.066], [6.361, 6.863, 8.644], [9.177, 10.267, 5.617], [9.996, 0.494, 9.56], [4.301, 5.142, 11.678], [8.077, 5.046, 7.787], [2.399, 0.503, 10.838], [3.328, 10.115, 9.801], [6.31, 4.758, 10.055], [9.794, 9.624, 10.414], [2.094, 4.71, 12.898], [8.235, 9.73, 10.92], [4.323, 0.645, 8.933], [10.188, 8.302, 9.533], [1.493, 4.676, 9.181], [4.184, 5.686, 7.675], [4.401, 7.794, 11.238], [8.884, 2.545, 7.899], [4.571, 6.675, 5.278], [6.017, 2.934, 6.041], [1.333, 4.062, 6.282], [7.525, 0.72, 11.052], [3.292, 7.66, 12.354], [8.873, 5.981, 14.872], [4.479, 9.324, 10.695], [9.097, 10.41, 7.257], [9.533, 2.495, 12.443], [2.568, 8.235, 5.297], [10.495, 4.463, 9.75], [8.727, 3.839, 6.926], [0.252, 9.76, 11.723], [6.906, 1.125, 9.609], [7.56, 3.459, 5.836], [9.765, 5.254, 10.994], [10.188, 4.301, 6.289], [9.087, 2.559, 18.277], [1.618, 2.688, 5.447], [0.97, 7.788, 8.65], [2.483, 4.081, 10.295], [1.404, 0.378, 12.129], [4.386, 8.223, 7.374], [0.583, 1.824, 12.486], [6.209, 0.022, 7.293], [2.224, 8.996, 9.116], [0.701, 8.116, 7.115], [10.209, 9.089, 5.097], [1.494, 6.301, 8.889], [3.119, 4.08, 11.786], [6.171, 10.5, 5.663], [0.667, 1.459, 7.553], [8.464, 5.952, 10.259], [5.876, 7.06, 11.672], [4.032, 7.016, 9.848], [5.818, 1.536, 5.202], [7.659, 10.104, 5.087], [1.819, 3.884, 7.804], [4.148, 8.184, 5.751], [5.887, 1.155, 8.403], [1.2, 8.951, 5.811], [4.926, 4.071, 5.649], [9.696, 1.158, 8.143], [5.078, 9.391, 5.162], [9.545, 4.082, 12.114], [5.858, 5.371, 11.505], [1.77, 10.483, 5.823], [5.759, 2.565, 7.612], [1.399, 7.679, 20.299], [4.344, 2.476, 23.488], [0.344, 9.48, 21.9], [6.75, 4.13, 20.226], [0.643, 4.163, 15.245], [5.434, 9.369, 19.855], [7.01, 7.726, 22.386], [6.573, 1.038, 15.318], [4.347, 5.975, 23.487], [3.201, 0.727, 23.91], [4.191, 4.271, 19.989], [5.643, 7.725, 23.858], [6.54, 2.347, 18.176], [0.346, 5.978, 21.9], [5.594, 9.479, 21.902], [9.541, 7.948, 19.446], [0.391, 4.226, 23.855], [8.12, 2.476, 22.097], [8.123, 5.977, 22.095], [5.135, 1.732, 16.521], [6.757, 7.651, 20.187], [4.031, 5.861, 18.062], [1.54, 0.773, 20.266], [5.254, 6.12, 19.723], [6.512, 5.654, 18.021], [4.141, 2.066, 14.84], [8.45, 4.227, 23.908], [0.134, 6.05, 19.7], [5.592, 2.478, 21.901], [3.202, 7.727, 23.909], [9.468, 4.302, 20.06], [4.25, 7.848, 19.718], [0.341, 2.475, 21.897], [9.596, 2.475, 23.485], [3.2, 4.227, 23.913], [9.568, 0.559, 19.788], [5.642, 4.225, 23.857], [9.599, 9.476, 23.488], [9.646, 8.001, 16.617], [9.595, 5.975, 23.485], [0.394, 0.728, 23.857], [8.001, 4.227, 18.64], [1.759, 4.227, 22.384], [2.872, 9.477, 22.098], [2.658, 0.881, 18.476], [5.595, 5.976, 21.9], [1.435, 9.796, 18.055], [1.241, 5.712, 18.068], [1.492, 4.253, 20.201], [8.453, 0.728, 23.912], [4.346, 9.477, 23.487], [7.009, 0.727, 22.387], [3.994, 2.595, 18.12], [0.422, 9.403, 19.764], [5.101, 5.315, 16.414], [1.396, 7.483, 15.007], [2.87, 2.477, 22.099], [2.873, 5.976, 22.098], [5.288, 2.512, 19.827], [5.642, 0.728, 23.859], [1.759, 0.726, 22.383], [2.726, 4.334, 18.432], [9.163, 5.763, 18.012], [8.121, 9.477, 22.104], [1.761, 7.726, 22.384], [6.75, 0.81, 20.315], [8.452, 7.724, 23.912], [0.393, 7.728, 23.856], [7.008, 4.226, 22.384], [4.252, 0.61, 19.714], [7.955, 0.822, 18.617], [0.089, 2.516, 19.759], [0.123, 6.085, 16.194], [1.593, 6.769, 13.02], [10.493, 6.456, 11.749], [6.465, 0.919, 12.246], [8.655, 10.335, 17.064], [8.093, 7.875, 17.793], [5.924, 3.619, 15.808], [8.691, 1.827, 11.241], [8.656, 0.2, 14.994], [3.707, 2.776, 12.501], [6.587, 9.659, 18.262], [2.109, 10.354, 13.479], [6.644, 4.726, 12.759], [8.077, 8.912, 14.14], [5.947, 2.528, 13.581], [3.228, 4.393, 16.179], [8.689, 2.157, 13.787], [1.445, 2.527, 18.232], [2.133, 3.109, 14.63], [7.496, 6.867, 13.857], [0.406, 0.508, 15.421], [1.772, 9.602, 15.563], [3.631, 0.295, 16.778]]}, "structure_after_r2SCAN": {"cell_angstrom": [10.5, 10.5, 29.0], "elements": "Si O Si O O Si Si O Si O O O O Si O Si O O O O Si O Si O O Si Si Si O O O O Si O O Si O O O Si O O O Si O Si O O O O O O O Si Si O O O O O O O Si Si Si O Si O O Si O O O Hf O O O Hf Hf O Hf O O O O O O O O O O Hf O O O Hf O O O Hf O O O O O Hf O O O Hf O Hf O Hf Hf O Hf O O O O O Hf Hf O Hf Hf O O O Hf O Hf Hf O O Hf O O O Hf O Hf Hf Lu Lu O O O Ce O O Ce O O O O O Ce O O O Ce Ce O Ce O", "tags": "00001100011011111111101000011110101011010100110101001100111000000000110012211121221212212221111111212211222122122122121112221111221221122122211111111111111111111111111", "positions_angstrom": [[4.75, 7.036, 8.434], [2.42, 5.132, 5.688], [0.911, 1.338, 5.953], [9.968, 1.146, 5.184], [5.38, 6.735, 14.989], [7.351, 5.658, 9.117], [4.015, 5.354, 6.066], [6.361, 6.863, 8.644], [9.177, 10.267, 5.617], [9.972, 0.488, 9.564], [4.226, 5.154, 11.753], [8.077, 5.046, 7.787], [2.306, 0.59, 10.779], [3.26, 10.166, 9.777], [6.289, 4.819, 10.064], [9.809, 9.598, 10.39], [2.311, 3.966, 12.764], [8.253, 9.626, 10.896], [4.29, 0.638, 8.901], [10.188, 8.268, 9.539], [1.526, 4.68, 9.158], [4.184, 5.686, 7.675], [4.242, 7.823, 11.237], [8.884, 2.545, 7.899], [4.571, 6.675, 5.278], [6.017, 2.934, 6.041], [1.333, 4.062, 6.282], [7.506, 0.582, 11.07], [3.124, 7.568, 12.317], [8.42, 6.136, 15.167], [4.333, 9.364, 10.753], [9.097, 10.41, 7.257], [9.43, 2.537, 12.365], [2.568, 8.235, 5.297], [10.539, 4.415, 9.73], [8.727, 3.839, 6.926], [0.215, 9.77, 11.731], [6.827, 1.011, 9.67], [7.56, 3.459, 5.836], [9.799, 5.241, 10.929], [10.188, 4.301, 6.289], [8.799, 2.624, 18.002], [1.618, 2.688, 5.447], [0.97, 7.788, 8.65], [2.602, 4.055, 10.164], [1.332, 0.43, 12.082], [4.386, 8.223, 7.374], [0.449, 1.859, 12.408], [6.209, 0.022, 7.293], [2.183, 9.02, 9.108], [0.701, 8.116, 7.115], [10.209, 9.089, 5.097], [1.494, 6.299, 8.873], [3.365, 3.803, 11.543], [6.171, 10.5, 5.663], [0.667, 1.459, 7.553], [8.509, 5.986, 10.226], [5.755, 7.129, 11.666], [3.999, 7.032, 9.83], [5.818, 1.536, 5.202], [7.659, 10.104, 5.087], [1.819, 3.884, 7.804], [4.148, 8.184, 5.751], [5.887, 1.155, 8.403], [1.2, 8.951, 5.811], [4.926, 4.071, 5.649], [9.696, 1.158, 8.143], [5.078, 9.391, 5.162], [9.406, 4.1, 12.013], [5.774, 5.453, 11.475], [1.77, 10.483, 5.823], [5.759, 2.565, 7.612], [1.097, 7.706, 20.02], [4.056, 2.491, 23.227], [0.056, 9.494, 21.639], [6.519, 4.125, 19.945], [0.809, 4.545, 14.683], [5.265, 9.338, 19.583], [6.722, 7.74, 22.124], [6.296, 1.179, 15.233], [4.059, 5.989, 23.226], [2.913, 0.741, 23.649], [3.957, 4.319, 19.787], [5.355, 7.739, 23.597], [6.246, 2.356, 17.873], [0.058, 5.993, 21.638], [5.306, 9.493, 21.64], [9.276, 8.088, 19.01], [0.103, 4.24, 23.594], [7.832, 2.49, 21.835], [7.834, 5.991, 21.834], [4.751, 2.086, 16.21], [6.448, 7.628, 20.009], [3.685, 5.863, 17.785], [1.275, 0.82, 19.983], [4.986, 6.16, 19.481], [6.2, 5.649, 17.756], [4.044, 2.234, 14.267], [8.162, 4.241, 23.646], [-0.144, 6.12, 19.408], [5.303, 2.492, 21.64], [2.914, 7.742, 23.648], [9.214, 4.362, 19.781], [4.008, 7.897, 19.323], [0.053, 2.49, 21.636], [9.308, 2.49, 23.223], [2.912, 4.241, 23.651], [9.305, 0.617, 19.494], [5.354, 4.24, 23.596], [9.31, 9.49, 23.227], [9.957, 8.21, 16.286], [9.307, 5.99, 23.224], [0.106, 0.742, 23.596], [7.769, 4.315, 18.37], [1.471, 4.241, 22.123], [2.584, 9.492, 21.836], [2.403, 0.923, 18.22], [5.306, 5.99, 21.639], [1.284, 9.782, 17.79], [0.984, 5.655, 17.796], [1.227, 4.259, 19.961], [8.164, 0.743, 23.651], [4.058, 9.491, 23.225], [6.721, 0.741, 22.125], [3.739, 2.599, 18.031], [0.165, 9.446, 19.503], [4.855, 5.355, 16.231], [1.374, 7.319, 14.772], [2.581, 2.492, 21.838], [2.585, 5.99, 21.837], [5.078, 2.517, 19.588], [5.354, 0.742, 23.598], [1.47, 0.74, 22.122], [2.488, 4.306, 18.301], [8.915, 5.895, 17.781], [7.833, 9.491, 21.843], [1.473, 7.741, 22.122], [6.504, 0.844, 20.031], [8.164, 7.738, 23.65], [0.105, 7.742, 23.595], [6.72, 4.241, 22.122], [4.042, 0.534, 19.345], [7.674, 0.859, 18.337], [-0.196, 2.554, 19.5], [-0.038, 6.108, 15.957], [1.787, 6.159, 13.048], [10.708, 6.286, 11.713], [6.647, 0.599, 12.424], [8.537, 10.385, 16.808], [8.065, 8.059, 17.14], [5.784, 3.762, 15.488], [8.579, 1.793, 11.227], [8.295, 0.308, 14.755], [4.474, 2.661, 11.674], [6.504, 9.586, 18.013], [2.08, 10.606, 13.459], [6.611, 4.86, 12.717], [7.494, 8.754, 14.872], [5.92, 2.543, 13.325], [3.193, 3.944, 16.034], [8.594, 2.337, 13.744], [1.159, 2.564, 17.963], [1.833, 2.727, 14.629], [7.141, 6.885, 13.847], [-0.006, 0.425, 15.01], [1.395, 9.461, 15.406], [3.048, 0.804, 16.278]]}, "run_times": ["melt and quench of 2 cells with the learned potential PET-MAD, 64 runs (167 atoms): 2,022 to 11,481 s each on 4 vCPUs (AMD EPYC, Intel Xeon).", "r²SCAN relaxation, 128 runs (167 atoms): 419 to 11,751 s each on 16 vCPUs (AMD EPYC, Intel Xeon).", "HSE06 single point, 4 runs (167 atoms): 603 to 1,278 s each on 16 vCPUs (AMD EPYC, Intel Xeon)."]}